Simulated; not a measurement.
{"formula": "Fr3(B12H12)Br", "space_group": "R-3m", "property": "spin–orbit splittings at the band edges", "method": {"name": "r²SCAN with spin–orbit coupling", "program": "dft", "known_error": "In our tests on 11 semiconductors with no atom heavier than tellurium, r²SCAN's split-off energies were typically 5% under the measured ones (in Carrier and Wei, arXiv:cond-mat/0403409), while its gaps are usually too narrow, and its spin splittings have had only one test against measurement (Sakano et al., arXiv:1205.3005)."}, "notes": ["The bands, and so the gap, were made self-consistent with spin–orbit coupling, with no atom moved.", "The crystal has an inversion, which with time reversal keeps every level twofold, so no band's spins are split.", "Coordinates of k are in the reciprocal axes of the conventional cell.", "The remaining notes are on the crystal's structure and ground state.", "Nearly all the compounds of Fr from which the hull is built are copies of like elements' compounds, so a missing competing phase is likelier than usual.", "The gap in r²SCAN is typically 20 to 30% too narrow, by our tests.", "With spin–orbit coupling a gap in r²SCAN is usually too narrow, so it needn't be nearer the real one than the gap without."], "values": {"r²SCAN_gap_without_the_coupling_eV": 5.03, "r²SCAN_gap_with_the_coupling_eV": 4.91, "valence_top_at": "Γ", "conduction_bottom_at": "Γ", "valence_spin_splitting_meV": 0, "valence_spin_splitting_coefficient_α_eV_Å": 0, "conduction_spin_splitting_meV": 0, "conduction_spin_splitting_coefficient_α_eV_Å": 0}, "structure": {"cell": {"a": 10.648, "c": 12.07}, "sites": [["Fr", "9d", 0.5, 0, 0.5], ["B", "18h", 0.0556, 0.9444, 0.3887], ["B", "18h", 0.0899, 0.9101, 0.5264], ["H", "18h", 0.0954, 0.9046, 0.3105], ["H", "18h", 0.1538, 0.8462, 0.5458], ["Br", "3a", 0, 0, 0]], "relaxed_in": "r²SCAN", "starting_structure": "a guess, made by putting other elements into another crystal's structure, with its cell estimated from like compounds, by learned potentials and a fit to DFT's volumes"}, "ground_state": {"method": "r²SCAN", "program": "dft", "energy_above_hull_meV_per_atom": 0, "magnetic_order": "none"}, "notes_on_the_results": {"notes": ["Without the coupling, the valence edge at the zone-boundary point k = (0.5, 0, 0.5) has three levels within 456 meV. With it, the second pair of levels there lies 163 meV lower than the first, and the third 652 meV lower. The closest fit to one threefold level has a split-off energy of 377 meV. That doesn't count as a value, since levels so far apart may be unrelated, and fit by chance.", "Without the coupling, the conduction edge isn't a threefold level that lies clear of the other bands, so it gets no split-off energy."]}, "run_times": {"this_property": ["r²SCAN+SOC single point with band energies (28 atoms, 3×3×3 k-mesh, with a search for the band edges over many further k-points): 4.1 min on 16 vCPUs (Intel Xeon)."]}}